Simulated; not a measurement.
{"formula": "LiCuO", "space_group": "I4/mmm", "property": "point defect", "of": {"defect": "Mg on Cu's site"}, "method": {"name": "HSE06 supercell at one k-point, with the atoms held where r²SCAN left them after a search in PBEsol, and corrected for its size", "program": "VASP 6.6.1, with our DFT code for the band gap and the permittivities, and pydefect 0.10.1 for the correction"}, "notes": ["Charges from +1 to −1 were calculated, in a supercell of 96 atoms whose images lie 11.4 Å apart. There, at one mean-value k-point, away from Γ, VASP relaxed nine defect structures with PBEsol, and then, with r²SCAN, the best at each charge that the defect held. A relaxation stops, often at its first step in the second functional, once it is predicted to gain under 4 meV more in the first or 8 meV in the second, and that gain is counted. One that runs out of steps may have up to 50 meV left. The size correction (after Kumagai and Oba) uses a static permittivity of 6.4 to 8.6 by axis.", "Only the nearest neighbours are listed, so longer bonds may be left out.", "The remaining notes are on the crystal's structure and ground state.", "r²SCAN puts Cu's and Ag's filled d levels too high, so such a compound's gap is typically 0.8 to 1.5 eV too narrow, and can close."], "values": {"host_band_gap_eV": 2.29, "stable_charges": [1, 0], "transition_levels": [{"charges": "+1/0", "above_valence_band_eV": 1.84, "below_conduction_band_eV": 0.45}]}, "structure": {"cell": {"a": 8.394, "c": 3.824}, "sites": [["Li", "8i", 0.3518, 0, 0], ["Cu", "8h", 0.3412, 0.3412, 0], ["O", "8j", 0.1904, 0.5, 0]], "relaxed_in": "r²SCAN", "starting_structure": "a measured one from the Crystallography Open Database"}, "ground_state": {"method": "r²SCAN", "program": "our DFT code", "energy_above_hull_meV_per_atom": 0, "magnetic_order": "none"}, "notes_on_the_results": {"notes": ["VASP then ran HSE06 on three of the defect's structures and on the perfect cell, with the atoms held. Those are the states that were stable in r²SCAN or might become so, and the hybrid hasn't tested any other charge. The valence-band top is the perfect cell's highest level, moved by r²SCAN's step from its k-point to the true top, and the gap of 2.3 eV is HSE06's by our DFT code.", "As the Fermi level rises through the gap, the defect's charge goes from +1 to 0. (+1/0) lies 1.84 eV above the valence-band top and 0.45 eV below the conduction-band bottom. No negative state was found to be stable in the gap (though the crossing (0/−1) lies only 0.33 eV inside the conduction band).", "Counting from the valence-band top, the study from r²SCAN's energies, in the same gap, has (+1/0) at 1.83 eV.", "At a charge of +1, it has 2 O at 1.89 Å, where Cu had 2 O at 1.84 Å. At a charge of 0, with one unpaired electron and 63% of the atoms' spin on one Mg, four Cu and two O, it has 2 O at 1.92 Å, where Cu had 2 O at 1.84 Å."], "on_the_method": {"known_error": "Twenty donors' levels were 0.13 eV from measured ones on average, but the eight deeper than 0.1 eV were 0.3 off and the worst 1.2."}}, "run_times": {"this_property": ["Our DFT code, r²SCAN single point (12 atoms, 81 k-points): 9 s on 4 vCPUs (AMD EPYC).", "Our DFT code, HSE06 single point with band energies (12 atoms, 192 k-points, bands at 2 k-points): 51 s on 16 vCPUs (AMD EPYC).", "Our DFT code, r²SCAN single point with band energies (12 atoms, 192 k-points, bands at 4 k-points): 8 s on 4 vCPUs (AMD EPYC).", "Our DFT code, r²SCAN DFPT Γ-point phonons, permittivity and Born charges with their ground state (12 atoms, 160 k-points, further k-points of its own for the field's response): 24 s on 16 vCPUs (AMD EPYC).", "pydefect, finite-size charge corrections, 11 runs: 2 to 3 s each on 4 vCPUs, summing to 26 s.", "Its runs, timed or not, include those on the perfect crystal, and the semilocal search for the defect's structures."]}}